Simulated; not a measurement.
{"formula": "Zr4BN2", "space_group": "Cmcm", "property": "surface energy and work function", "of": {"face": "(1 3 0)", "termination": "ZrB, with 2 Zr at 0.34 Å beneath it as cut"}, "method": {"name": "r²SCAN on a slab", "program": "dft", "known_error": "In our r²SCAN tests, work functions were 0.2 eV too low on average and up to 0.7 (37 faces of 16 crystals), and five elements' mean surface energies within 21% of measurement; compounds' are untested."}, "notes": ["The surface stress is rough: in our test on one face of a metal, it went from 0.8 to 1.9 N/m with the mesh and the thickness.", "The slab is bare and stoichiometric. A learned potential (PET-OMat) chose its cut and starting positions, from which r²SCAN relaxed it. A reconstruction may have been missed, and no other thickness was tried."], "values": {"surface_energy_J_per_m2": 1.89, "work_function_eV": 3.43, "tensile_surface_stress_averaged_over_directions_N_per_m": 2.8, "outer_atoms_move_out_from_slab_middle_A": {"B": -0.12, "Zr": -0.09}}, "structure": {"cell": {"a": 3.328, "b": 10.737, "c": 11.173}, "sites": [["Zr", "4a", 0, 0, 0], ["Zr", "4c", 0, 0.445, 0.25], ["Zr", "8f", 0, 0.2703, 0.6153], ["B", "4c", 0, 0.1077, 0.25], ["N", "8f", 0, 0.365, 0.0635]], "relaxed_in": "r²SCAN", "starting_structure": "a calculated one from the Alexandria database", "slab": {"atoms": 70, "thickness_A": 12.2, "surface_cell": {"a": 7.33, "b": 11.17, "gamma": 90.0}}}, "ground_state": {"method": "r²SCAN", "program": "dft", "energy_above_hull_meV_per_atom": 56, "magnetic_order": "none"}, "notes_on_the_results": {"notes": ["The cut breaks 36.6 Zr–Zr (3.10 to 3.41 Å), 9.8 Zr–N (2.28 to 2.32 Å) and 7.3 Zr–B (2.41 to 2.60 Å) bonds per nm², for the two new faces together."]}, "run_times": {"this_property": ["The learned potential PET-OMat, first guess at the structure, which DFT may not use (14 atoms): 7 s on 4 vCPUs (Intel Xeon).", "The learned potential PET-OMat, screening and relaxations of candidate slabs, 4 runs (at most 112 atoms): from 33 s (1 face) to 7.4 min (14 faces) on 16 vCPUs, summing to 9.3 min.", "r²SCAN relaxation in a fixed cell, 4 runs (cell with vacuum): from 22 s (14 atoms, 121 k-points, 5 steps) to 2.5 min (28 atoms, 44 k-points, 7 steps) on 16 vCPUs, summing to 6.2 min.", "r²SCAN single point, 5 runs: from 26 s (14 atoms, 170 k-points, cell with vacuum) to 78 s (70 atoms, 40 k-points, cell with vacuum) on 16 vCPUs (AMD EPYC), summing to 4.5 min.", "r²SCAN single point, 2 runs (14 atoms): 53 s (1,020 k-points) and 85 s (1,080 k-points) on 4 vCPUs (Intel Xeon 6975P-C).", "r²SCAN single point (28 atoms, 612 k-points): 4 s on one H100 GPU.", "Together these used 5.5 vCPU-hours and 4 s of an H100.", "These runs were for 4 cuts of its faces together."]}}